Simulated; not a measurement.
{"formula": "PdCu3", "space_group": "Pm-3m", "property": "pair of antisites", "of": {"defect": "Cu and Pd on each other's sites", "charge": 0}, "method": {"name": "r²SCAN supercell, relaxed in a fixed cell", "program": "dft", "known_error": "It wasn't checked against measurement; in seven tests a larger cell changed it by up to 0.34 eV, and may change it by more where the two atoms aren't neighbours or leave their sites."}, "notes": ["Two nearby atoms of unlike elements, from among Cu and Pd, were exchanged in a supercell of 64 atoms that repeats every 10.4 Å, and all atoms were relaxed in the fixed cell."], "values": {"energy_to_exchange_two_nearby_atoms_eV": 0.33}, "structure": {"cell": {"a": 3.673}, "sites": [["Pd", "1a", 0, 0, 0], ["Cu", "3c", 0, 0.5, 0.5]], "relaxed_in": "r²SCAN", "starting_structure": "a measured one from the Crystallography Open Database"}, "ground_state": {"method": "r²SCAN", "program": "dft", "energy_above_hull_meV_per_atom": 0, "magnetic_order": "none"}, "notes_on_the_results": {"notes": ["The pair is Cu–Pd (2.60 Å), whose exchange takes 0.33 eV.", "The mean distance to the atoms that were nearest to each site goes from 2.60 to 2.63 Å with Pd on Cu's site and from 2.60 to 2.57 Å with Cu on Pd's site.", "A learned potential (PET-OMat) gave DFT its first guess, and found no other low minimum by pushing the atoms around this pair, leaving aside any in which it goes back."]}, "run_times": {"this_property": ["The learned potential PET-OMat, relaxations of a supercell with an antisite pair (64 atoms, 1 defect position): 22 s on 16 vCPUs (AMD EPYC).", "r²SCAN relaxation in a fixed cell, 2 runs (64 atoms, 3×3×3 k-mesh): 12 min (3 steps) and 12 min (4 steps) on 16 vCPUs (AMD EPYC).", "r²SCAN single point, 3 runs (64 atoms): from 8.9 min (3×3×3 k-mesh, spin-polarised) to 11 min (6×6×6 k-mesh) on 16 vCPUs, summing to 30 min.", "r²SCAN single point, 2 runs (4 atoms): 2 s (432 k-points) and 5 s (3,456 k-points) on 4 vCPUs (AMD EPYC).", "Together these used 14 vCPU-hours.", "Its runs, timed or not, include those on the perfect crystal."]}}